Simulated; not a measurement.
{"molecule": "HfH2Cl", "what": "How chlorodihydridohafnium ionises, takes up an electron and breaks into ions, in the gas", "formula": "H2ClHf", "about": "Each species is calculated as one molecule in vacuum, in its lowest form found. Molecules are chosen to fill series, and some have never been made.", "series": ["The ions of MH2Cl, in the gas", "The ions of HfClX2, in the gas", "The ions of HfH2X, in the gas", "The ions of HfHₙCl, in the gas", "The ions of HfH₃₋ₙClₙ, in the gas", "The ions of HfH2Clₙ, in the gas", "Ions by the loss of H from MH2Cl, in the gas", "Ions by the loss of X from HfClX2, in the gas", "Ions by the loss of H from HfH2X, in the gas", "Ions by the loss of H from HfHₙCl, in the gas", "Ions by the loss of H from HfH₃₋ₙClₙ, in the gas", "Ions by the loss of H from HfH2Clₙ, in the gas", "Ions by the loss of Cl from MH2Cl, in the gas", "Ions by the loss of Cl from HfClX2, in the gas", "Ions by the loss of X from HfH2X, in the gas", "Ions by the loss of Cl from HfHₙCl, in the gas", "Ions by the loss of Cl from HfH₃₋ₙClₙ, in the gas"], "method": {"program": "PySCF 2.15.1, with density fitting. Our own code converges most of its orbitals, by direct minimisation, moves the atoms, and does some of its sums in a faster order.", "structures": "Relaxed in ωB97X-D3(BJ) and def2-TZVP (def2-SVP on C and H past 12 atoms), with core potentials beyond Kr, and with diffuse s and p functions for an anion. Differences of its forces gave the harmonic vibrations. Hirshfeld's charges and spins rest on spherical, spin-restricted Hartree–Fock atoms in their ground configurations, with fractional fillings.", "search": "A neutral's shapes, conformers and spins were searched with the learned potential OrbMol-v2, and then with DFT. Each ion was relaxed in its likely spins, first in def2-SVP, from the neutral's structure, from forms that the potential proposed and, with up to 8 atoms, from stretched and bent ones. It's the lowest form that any start reached, even if its bonds changed. Other isomers weren't searched for, and may lie lower.", "energies": "Differences of single points on those structures, with all electrons and scalar relativity (X2C), in x2c-TZVPPall with diffuse s, p and d functions (on H, x2c-TZVPall with a diffuse s). Each electronic state is the lowest found in ωB97X-D3(BJ), and the other methods start from it. Open shells are unrestricted, and so is a singlet where that was found to lower it. The main method is ωB97M-V, whose VV10 term is added after convergence, and B2GP-PLYP is a double hybrid. Each species has the spin that is lowest in ωB97M-V, unless all three other functionals put another lower. PBE0, and r²SCAN more so, tend to spread a hole or an extra electron too widely, which makes such ions too stable. An anion counts only if it holds its electron, in ωB97M-V and at its own structure, since the energy of one that doesn't depends on the basis.", "CCSD(T)": "On BHandHLYP's determinant of the same state, in x2c-QZVPPall with diffuse s to f functions (on H, x2c-TZVPPall with diffuse s and p). The empty orbitals are cut to the natural ones with fillings over about 10⁻⁴, and MP2 adds the rest. The valence is correlated, with the outer core of groups 1 to 12 and the filled d shell of groups 13 and 14. It isn't extrapolated to a complete basis.", "shared_terms": "Every method's value includes the same spin–orbit shift, from two-component X2C with Boettger's screening, in a split-valence basis, with 30% exact and 70% non-collinear Slater exchange, whose spin part is scaled where a transition metal's spin would otherwise change. In tests that scaling itself lowered a state by up to 0.14 eV (2% of an ionisation energy), and which states had it isn't recorded. The shift can also miss much of a degenerate level's lowering, which matters most in small radicals of heavy metals. Adiabatic values and thresholds are for 0 K, with the same unscaled zero-point energies. Vertical ones have none. An affinity is positive where the anion lies below the neutral.", "neutrals_whose_search_was_refined_in_PBE0-D3(BJ)_in_dft": ["HfH2"]}, "checks_against_measurements": ["On 24 measured vertical ionisation energies of transition metals' compounds (d⁰ and d¹⁰ halides and oxides, metallocenes and two carbonyls), ωB97M-V is off by a mean of 0.22 eV (2.3%), which passes the limit of 5% that was set beforehand, as do its trends. It had no case like this one, so this counts as unchecked.", "On 23 measured adiabatic ionisation energies of transition metals' compounds (small oxides, carbonyls, Cp compounds and three monofluorides), ωB97M-V is off by a mean of 0.22 eV (2.9%), which passes the limit of 5% that was set beforehand, as do its trends. It had no case like this one, so this counts as unchecked.", "On 36 measured adiabatic electron affinities of transition metals' compounds (mostly oxides and carbonyls, with only two halides), ωB97M-V is off by a mean of 0.20 eV (9.8%), which passes the limit of 12% that was set beforehand, as do its trends. It had no case like this one, so this counts as unchecked.", "On 14 measured vertical detachment energies (two thirds of them of metal halides' closed-shell anions), ωB97M-V is off by a mean of 0.13 eV (2.7%), but that is too few to judge. It gave no value for 1 more. Its mean signed error is -2.0%, and its largest is 0.22 eV. Its differences between related molecules are 17% off, and 5 of the 5 that are clearly not zero have the right sign. The other methods' mean errors are PBE0-D3(BJ) 11.1% on 14, r²SCAN-D4 15.0% on 14, B2GP-PLYP-D3(BJ) 5.4% on 14, CCSD(T) 1.2% on 14.", "On 16 measured thresholds of dissociative ionisation (of halomethanes, three hydrides and three carbonyls), ωB97M-V is off by a mean of 0.25 eV (2.1%), which passes the limit of 3% that was set beforehand, as do its trends. It had no case like this one, so this counts as unchecked.", "Vertical affinities and the other thresholds have no check of their own."], "check_of_the_search": "120 of these molecules, of up to 25 atoms, were drawn at random and calculated again from other starts, with twice the search. Of 63 main-group ones, 59 kept their ionisation energies and adiabatic affinity within 0.05 eV (about 0.5% of an ionisation energy), and in 1 a value changed by over 0.2 eV or only one search found the ion. Of 57 with a transition metal, 54 kept their ionisation energies and adiabatic affinity within 0.05 eV (about 0.5% of an ionisation energy), and in none a value changed by over 0.2 eV or only one search found the ion.", "check_in_a_second_code": "Psi4 1.11 repeated ωB97M-V's single points for 56 small molecules drawn at random, from its own first guess and with no search for the electronic state. Of 99 adiabatic ionisation energies and affinities, 88 agree within 0.02 eV (about 0.2% of an ionisation energy, or 1% of an affinity), and 9 differ by over 0.1 eV. In 8 of those Psi4's total energies are the higher, as they would be if it stopped in a higher state. The median difference is 0.3 meV. ", "doubts": ["Some of these results are doubtful; see the notes after them."], "ionisation": {"vertical_ionisation_energy": {"eV": {"ωB97M-V": 7.89, "PBE0-D3(BJ)": 7.95, "r²SCAN-D4": 8.06, "B2GP-PLYP-D3(BJ)": 7.91, "CCSD(T)": 7.87}, "agreement": "They agree on its sign, and span 0.19 eV (2% of ωB97M-V's).", "of_which_eV": {"spin–orbit": 0.02}}, "adiabatic_ionisation_energy": {"eV": {"ωB97M-V": 7.4, "PBE0-D3(BJ)": 7.4, "r²SCAN-D4": 7.46, "B2GP-PLYP-D3(BJ)": 7.4, "CCSD(T)": 7.41}, "agreement": "They agree on its sign, and span 0.06 eV (1% of ωB97M-V's).", "of_which_eV": {"zero-point": 0.07, "spin–orbit": 0.0}}, "the_ion's_relaxation_from_the_neutral's_structure_in_ωB97M-V_eV": -0.53, "the_orbital_that_is_emptied_in_ωB97M-V": {"percent_on": {"Hf 5d": 68, "Hf 6s": 24, "beyond the free atoms' filled and partly filled shells": 8}, "rms_radius_Å": 1.5, "without_that_electron_it_is_a": "singlet"}}, "attachment": {"vertical_electron_affinity": {"eV": {"ωB97M-V": 0.68, "PBE0-D3(BJ)": 0.65, "r²SCAN-D4": 0.78, "B2GP-PLYP-D3(BJ)": 0.72, "CCSD(T)": 0.85}, "agreement": "They agree on its sign, and span 0.20 eV (29% of ωB97M-V's).", "of_which_eV": {"spin–orbit": 0.05}}, "adiabatic_electron_affinity": {"eV": {"ωB97M-V": 0.78, "PBE0-D3(BJ)": 0.75, "r²SCAN-D4": 0.79, "B2GP-PLYP-D3(BJ)": 0.7, "CCSD(T)": 0.89}, "agreement": "They agree on its sign, and span 0.19 eV (24% of ωB97M-V's).", "of_which_eV": {"zero-point": 0.05, "spin–orbit": 0.0}}, "anion's_vertical_detachment_energy": {"eV": {"ωB97M-V": 1.12, "PBE0-D3(BJ)": 1.09, "r²SCAN-D4": 1.15, "B2GP-PLYP-D3(BJ)": 1.03, "CCSD(T)": 1.19}, "agreement": "They agree on its sign, and span 0.16 eV (14% of ωB97M-V's).", "of_which_eV": {"spin–orbit": 0.02}}, "the_ion's_relaxation_from_the_neutral's_structure_in_ωB97M-V_eV": -0.09, "the_extra_electron's_orbital_in_the_relaxed_anion_in_ωB97M-V": {"percent_on": {"Hf 5d": 56, "Hf 6s": 33, "H 1s": 5, "beyond the free atoms' filled and partly filled shells": 6}, "rms_radius_Å": 2.0, "note": "One of the two states is a broken-symmetry singlet, which can make this orbital too local.", "without_that_electron_it_is_a": "doublet"}}, "breaking": {"a_threshold_is": "The least energy that an electron has to bring, for two parts at rest in their lowest forms. An ion can appear later than that, since no barrier or rate of breaking is calculated, and attachment happens only at the molecule's resonances, which aren't calculated either. A negative threshold means that the step gives out energy. To break a bond into neutrals or an ion pair, an electron usually has to excite the molecule first, which can take several eV more than the energy given. Only the breaks that are listed were calculated, and another, such as one within a ligand or the loss of H2 or HX, may need less.", "breaks": [{"parts": [{"species": "HfHCl", "name": "chlorohydridohafnium", "spins": {"HfHCl": "singlet", "HfHCl⁺": "doublet", "HfHCl⁻": "doublet"}, "in_ωB97M-V_eV": {"adiabatic ionisation energy": 7.27, "adiabatic electron affinity": 0.94}}, {"species": "H", "name": "hydrogen atom", "spins": {"H": "doublet", "H⁺": "singlet", "H⁻": "singlet"}, "in_ωB97M-V_eV": {"adiabatic ionisation energy": 13.45, "adiabatic electron affinity": 0.76}}], "thresholds": [{"bond dissociation energy at 0 K": "HfH2Cl → HfHCl + H", "eV": {"ωB97M-V": 3.09, "PBE0-D3(BJ)": 3.1, "r²SCAN-D4": 3.21, "B2GP-PLYP-D3(BJ)": 3.12, "CCSD(T)": 3.1}, "agreement": "They agree on its sign, and span 0.12 eV (4% of ωB97M-V's).", "of_which_eV": {"zero-point": -0.13, "spin–orbit": -0.07}}, {"dissociative ionisation": "e⁻ + HfH2Cl → HfHCl⁺ + H + 2 e⁻", "eV": {"ωB97M-V": 10.37, "PBE0-D3(BJ)": 10.23, "r²SCAN-D4": 10.32, "B2GP-PLYP-D3(BJ)": 10.25, "CCSD(T)": 10.36}, "agreement": "They agree on its sign, and span 0.14 eV (1% of ωB97M-V's).", "of_which_eV": {"zero-point": -0.11, "spin–orbit": -0.01}, "dissociation_energy_of_HfH2Cl⁺_into_these_in_ωB97M-V_eV": 2.96}, {"dissociative ionisation": "e⁻ + HfH2Cl → HfHCl + H⁺ + 2 e⁻", "eV": {"ωB97M-V": 16.55, "PBE0-D3(BJ)": 16.74, "r²SCAN-D4": 16.81, "B2GP-PLYP-D3(BJ)": 16.7, "CCSD(T)": 16.7}, "agreement": "They agree on its sign, and span 0.26 eV (2% of ωB97M-V's).", "of_which_eV": {"zero-point": -0.13, "spin–orbit": -0.07}, "dissociation_energy_of_HfH2Cl⁺_into_these_in_ωB97M-V_eV": 9.14}, {"dissociative attachment": "e⁻ + HfH2Cl → HfHCl⁻ + H", "eV": {"ωB97M-V": 2.15, "PBE0-D3(BJ)": 2.19, "r²SCAN-D4": 2.31, "B2GP-PLYP-D3(BJ)": 2.12, "CCSD(T)": 2.06}, "agreement": "They agree on its sign, and span 0.25 eV (12% of ωB97M-V's).", "of_which_eV": {"zero-point": -0.17, "spin–orbit": -0.11}, "dissociation_energy_of_HfH2Cl⁻_into_these_in_ωB97M-V_eV": 2.94}, {"dissociative attachment": "e⁻ + HfH2Cl → HfHCl + H⁻", "eV": {"ωB97M-V": 2.33, "PBE0-D3(BJ)": 2.52, "r²SCAN-D4": 2.53, "B2GP-PLYP-D3(BJ)": 2.62, "CCSD(T)": 2.37}, "agreement": "They agree on its sign, and span 0.29 eV (12% of ωB97M-V's).", "of_which_eV": {"zero-point": -0.13, "spin–orbit": -0.07}, "dissociation_energy_of_HfH2Cl⁻_into_these_in_ωB97M-V_eV": 3.11}, {"ion pair": "e⁻ + HfH2Cl → HfHCl⁺ + H⁻ + e⁻", "eV": {"ωB97M-V": 9.6, "PBE0-D3(BJ)": 9.65, "r²SCAN-D4": 9.64, "B2GP-PLYP-D3(BJ)": 9.74, "CCSD(T)": 9.64}, "agreement": "They agree on its sign, and span 0.14 eV (1% of ωB97M-V's).", "of_which_eV": {"zero-point": -0.11, "spin–orbit": -0.01}}]}, {"parts": [{"species": "HfH2", "name": "hafnium dihydride", "spins": {"HfH2": "singlet", "HfH2⁺": "doublet", "HfH2⁻": "doublet"}, "in_ωB97M-V_eV": {"adiabatic ionisation energy": 7.07, "adiabatic electron affinity": 0.54}}, {"species": "Cl", "name": "chlorine atom", "spins": {"Cl": "doublet", "Cl⁺": "triplet", "Cl⁻": "singlet"}, "in_ωB97M-V_eV": {"adiabatic ionisation energy": 12.99, "adiabatic electron affinity": 3.59}}], "thresholds": [{"bond dissociation energy at 0 K": "HfH2Cl → HfH2 + Cl", "eV": {"ωB97M-V": 5.4, "PBE0-D3(BJ)": 5.44, "r²SCAN-D4": 5.55, "B2GP-PLYP-D3(BJ)": 5.52, "CCSD(T)": 5.38}, "agreement": "They agree on its sign, and span 0.17 eV (3% of ωB97M-V's).", "of_which_eV": {"zero-point": -0.04, "spin–orbit": -0.11}}, {"dissociative ionisation": "e⁻ + HfH2Cl → HfH2⁺ + Cl + 2 e⁻", "eV": {"ωB97M-V": 12.47, "PBE0-D3(BJ)": 12.46, "r²SCAN-D4": 12.62, "B2GP-PLYP-D3(BJ)": 12.48, "CCSD(T)": 12.46}, "agreement": "They agree on its sign, and span 0.16 eV (1% of ωB97M-V's).", "of_which_eV": {"zero-point": -0.01, "spin–orbit": -0.05}, "dissociation_energy_of_HfH2Cl⁺_into_these_in_ωB97M-V_eV": 5.06}, {"dissociative ionisation": "e⁻ + HfH2Cl → HfH2 + Cl⁺ + 2 e⁻", "eV": {"ωB97M-V": 18.38, "PBE0-D3(BJ)": 18.42, "r²SCAN-D4": 18.58, "B2GP-PLYP-D3(BJ)": 18.41, "CCSD(T)": 18.28}, "agreement": "They agree on its sign, and span 0.30 eV (2% of ωB97M-V's).", "of_which_eV": {"zero-point": -0.04, "spin–orbit": -0.08}, "dissociation_energy_of_HfH2Cl⁺_into_these_in_ωB97M-V_eV": 10.98}, {"dissociative attachment": "e⁻ + HfH2Cl → HfH2⁻ + Cl", "eV": {"ωB97M-V": 4.86, "PBE0-D3(BJ)": 4.86, "r²SCAN-D4": 4.92, "B2GP-PLYP-D3(BJ)": 5.01, "CCSD(T)": 4.71}, "agreement": "They agree on its sign, and span 0.30 eV (6% of ωB97M-V's).", "of_which_eV": {"zero-point": -0.09, "spin–orbit": -0.2}, "dissociation_energy_of_HfH2Cl⁻_into_these_in_ωB97M-V_eV": 5.64}, {"dissociative attachment": "e⁻ + HfH2Cl → HfH2 + Cl⁻", "eV": {"ωB97M-V": 1.81, "PBE0-D3(BJ)": 1.92, "r²SCAN-D4": 1.98, "B2GP-PLYP-D3(BJ)": 2.01, "CCSD(T)": 1.86}, "agreement": "They agree on its sign, and span 0.20 eV (11% of ωB97M-V's).", "of_which_eV": {"zero-point": -0.04, "spin–orbit": -0.07}, "dissociation_energy_of_HfH2Cl⁻_into_these_in_ωB97M-V_eV": 2.59}, {"ion pair": "e⁻ + HfH2Cl → HfH2⁺ + Cl⁻ + e⁻", "eV": {"ωB97M-V": 8.88, "PBE0-D3(BJ)": 8.94, "r²SCAN-D4": 9.05, "B2GP-PLYP-D3(BJ)": 8.97, "CCSD(T)": 8.94}, "agreement": "They agree on its sign, and span 0.17 eV (2% of ωB97M-V's).", "of_which_eV": {"zero-point": -0.01, "spin–orbit": -0.01}}]}], "notes": ["In ωB97M-V the lowest dissociative ionisation here is e⁻ + HfH2Cl → HfHCl⁺ + H + 2 e⁻, at 10.37 eV. It's the lowest in the other methods too.", "In ωB97M-V the lowest dissociative attachment here is e⁻ + HfH2Cl → HfH2 + Cl⁻, at 1.81 eV. It's the lowest in the other methods too."]}, "structures": [{"species": "HfH2Cl", "spin": "doublet", "⟨S²⟩_in_ωB97M-V": 0.75, "starts_relaxed": {"by the learned potential": 16, "by DFT": 5}, "in_ωB97X-D3(BJ)": {"parts": [{"part": "Hf", "count": 1, "Hirshfeld_charge_e": 0.6, "Hirshfeld_spin": 0.96}, {"part": "H", "count": 2, "distances_Å": {"Hf–H": 1.879}, "Hirshfeld_charge_e": -0.2, "Hirshfeld_spin": 0.01}, {"part": "Cl", "count": 1, "distances_Å": {"Hf–Cl": 2.335}, "Hirshfeld_charge_e": -0.21, "Hirshfeld_spin": 0.02}], "angles_degrees": {"Cl–Hf–H": [121], "H–Hf–H": [118]}, "zero_point_energy_eV": 0.28, "harmonic_wavenumbers_cm⁻¹": "96 327 372 635 1536 1555", "atoms_Å": "Hf 0.000 0.000 0.000; H 0.396 -1.834 0.102; H -1.714 0.510 -0.577; Cl 1.583 1.602 0.617"}}, {"species": "HfH2Cl⁺", "spin": "singlet", "spins_relaxed": ["singlet", "triplet"], "starts_relaxed": {"by the learned potential": 40, "by DFT": 10}, "in_ωB97X-D3(BJ)": {"parts": [{"part": "Hf", "count": 1, "Hirshfeld_charge_e": 1.2}, {"part": "H", "count": 2, "distances_Å": {"Hf–H": 1.792}, "Hirshfeld_charge_e": -0.1}, {"part": "Cl", "count": 1, "distances_Å": {"Hf–Cl": 2.229}, "Hirshfeld_charge_e": 0.0}], "angles_degrees": {"Cl–Hf–H": [102, 103], "H–Hf–H": [104]}, "zero_point_energy_eV": 0.352, "harmonic_wavenumbers_cm⁻¹": "409 462 481 630 1839 1850", "atoms_Å": "Hf 0.000 0.000 0.000; H 0.155 -1.589 0.814; H -1.680 0.506 0.366; Cl 1.206 1.329 1.321"}}, {"species": "HfH2Cl⁻", "spin": "singlet", "⟨S²⟩_in_ωB97M-V": 0.19, "spins_relaxed": ["singlet", "triplet"], "electronic_energies_of_other_low_spins_over_this_one_eV": {"triplet": {"ωB97M-V": 0.24, "PBE0-D3(BJ)": 0.11, "r²SCAN-D4": 0.13, "B2GP-PLYP-D3(BJ)": 0.21}}, "starts_relaxed": {"by the learned potential": 40, "by DFT": 16}, "in_ωB97X-D3(BJ)": {"parts": [{"part": "Hf", "count": 1, "Hirshfeld_charge_e": -0.09, "Hirshfeld_spin": 0.0}, {"part": "H", "count": 2, "distances_Å": {"Hf–H": 1.941}, "Hirshfeld_charge_e": -0.26, "Hirshfeld_spin": 0.0}, {"part": "Cl", "count": 1, "distances_Å": {"Hf–Cl": 2.407}, "Hirshfeld_charge_e": -0.38, "Hirshfeld_spin": 0.0}], "angles_degrees": {"Cl–Hf–H": [134], "H–Hf–H": [92]}, "zero_point_energy_eV": 0.228, "harmonic_wavenumbers_cm⁻¹": "158 176 304 392 1199 1455", "atoms_Å": "Hf 0.000 0.000 0.000; H -0.004 -1.940 -0.068; H -1.823 0.088 -0.663; Cl 1.633 1.649 0.639"}}], "notes_on_the_results": {"doubts": ["In ωB97M-V, HfH2Cl⁻ is a mixture of spins (⟨S²⟩ is 0.19, against 0.00 for a pure singlet), and no energy is corrected for that.", "In ωB97M-V, HfHCl is a mixture of spins (⟨S²⟩ is 0.26, against 0.00 for a pure singlet), and no energy is corrected for that.", "In ωB97M-V, HfH2 is a mixture of spins (⟨S²⟩ is 0.32, against 0.00 for a pure singlet), and no energy is corrected for that.", "In the reference determinant of B2GP-PLYP-D3(BJ), HfH2⁻ is a mixture of spins (⟨S²⟩ is 1.10, against 0.75 for a pure doublet), which makes B2GP-PLYP-D3(BJ) less sure."]}, "run_times": ["search over shapes, conformers and spins, with the learned potential OrbMol-v2, 2 runs (3 to 4 atoms): 10 to 13 s each on 4 vCPUs (AMD EPYC, Intel Xeon).", "ωB97X-D3(BJ) relaxations of a neutral species, with its vibrations, and its single points in four functionals and with spin–orbit coupling, and its ions at that structure, its Hartree–Fock orbitals and its dipole in small fields, in PySCF, 5 runs (1 to 4 atoms): 6 to 446 s each on 4 vCPUs (AMD EPYC, Intel Xeon).", "CCSD(T) in a quadruple-zeta basis, in PySCF, 3 runs (4 atoms): 50 to 97 s each on 8 vCPUs (AMD EPYC, Intel Xeon).", "search over the ions' shapes, conformers and spins, with the learned potential OrbMol-v2, 3 runs (3 to 4 atoms): 16 to 23 s each on 4 vCPUs (AMD EPYC).", "ωB97X-D3(BJ) relaxations of a cation, with its vibrations, and its single points in four functionals and with spin–orbit coupling, in PySCF, 5 runs (1 to 4 atoms): 4 to 176 s each on 4 vCPUs (AMD EPYC).", "ωB97X-D3(BJ) relaxations of an anion, with its vibrations, and its single points in four functionals and with spin–orbit coupling, in PySCF, 5 runs (1 to 4 atoms): 4 to 458 s each on 4 vCPUs (AMD EPYC, Intel Xeon).", "CCSD(T) in a quadruple-zeta basis, in PySCF, 12 runs (1 to 3 atoms): 4 to 425 s each on 4 vCPUs (AMD EPYC).", "a repeat of two charges' ωB97M-V single points, for the orbital between them, in PySCF (4 atoms): 26 s on 4 vCPUs (AMD EPYC)."]}